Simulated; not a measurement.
{"formula": "Li2ScIO6", "space_group": "R3", "property": "Bader charges", "method": {"name": "r²SCAN, with Bader's analysis of the density", "program": "our DFT code", "known_error": "In our tests on over 100 crystals, our DFT code's and VASP's mean charges of an element differed by 0.01 e in the median, and by about 0.3 e at most, in perchlorates, where our DFT code's match a calculation with all the electrons."}, "notes": ["A Bader charge is not an oxidation state: in a salt it's usually smaller, and in an alloy it also counts how the atoms share the space.", "Our own script averages the atoms' charges, and gives any maximum of the density on a bond between two like atoms of a non-metal or metalloid to those atoms.", "The values leave out spin–orbit coupling.", "The remaining notes are on the crystal's structure and ground state.", "The gap in r²SCAN is typically 20 to 30% too narrow, by our tests."], "values": {"mean_charges_e": {"Li": 0.9, "Sc": 2.16, "I": 3.73, "O": -1.28}, "mean_basin_volumes_Å3": {"Li": 3.0, "Sc": 8.4, "I": 8.2, "O": 13.6}}, "structure": {"cell": {"a": 5.124, "c": 13.735}, "sites": [["Li", "3a", 0, 0, 0], ["Li", "3a", 0, 0, 0.4889], ["Sc", "3a", 0, 0, 0.2123], ["I", "3a", 0, 0, 0.706], ["O", "9b", 0.0116, 0.3794, 0.4465], ["O", "9b", 0.0502, 0.6836, 0.2892]], "relaxed_in": "r²SCAN", "starting_structure": "a calculated one from the Alexandria database"}, "ground_state": {"method": "r²SCAN", "program": "our DFT code", "energy_above_hull_meV_per_atom": 0, "magnetic_order": "none"}, "run_times": {"this_property": ["Our DFT code, r²SCAN single point with Bader charges (10 atoms, 432 k-points): 14 s on 4 vCPUs (AMD EPYC)."]}}